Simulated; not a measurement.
{"formula": "Na4NpTa3N8", "space_group": "R-3m", "property": "relaxed structure and formation energy", "method": {"name": "r²SCAN", "program": "dft", "known_error": "On compounds of Pa to Cm in our tests, with or without rVV10, it missed over 50 measured formation enthalpies by 0.07 to 0.08 eV per atom and 147 volumes by 2.2% on average. Its competing phases and elements may have used any of our builds."}, "notes": ["A learned potential took the relaxation's first steps, and DFT finished it. No distortion of lower symmetry was looked for, except any that an order of spins or orbitals brings, so the crystal may be unstable against one.", "In our tests the cohesive energies of 22 transition metals missed by 0.4 eV per atom on average, and a compound carries its elements' errors in proportion.", "In our tests the cohesive energies of Th to Cm missed by up to 1 eV per atom.", "The states at the Fermi level are averaged over about 0.1 eV.", "A label such as Na1 counts that element's sites, in the structure's order.", "The formation energy is relative to bcc Na, α-Np, bcc Ta and N₂ molecules.", "Our list of phases has no other structure of this formula, so none was compared.", "A partly filled 5f shell has several states in r²SCAN, and a calculation can end in one that is up to 0.1 eV per atom above the lowest, with another gap and another ranking of the magnetic orders. In our tests, r²SCAN's volumes for metals with moments on uranium, plutonium or americium ran from 6% too small to 15% too large.", "The moments on neptunium are the spins alone, without the orbital moment, which opposes the spin and is usually as large or larger. The real moments on neptunium, and their order, may be quite different, and in many such metals they vanish.", "Neptunium has no stable isotope, so this crystal is radioactive.", "r²SCAN can give a metal moments that are too large, or that the real one lacks, and can choose the wrong order."], "caution": "Some of these results are doubtful; see the notes after them.", "structure": {"cell": {"a": 6.401, "c": 16.92}, "sites": [["Na", "3a", 0, 0, 0], ["Na", "9e", 0.5, 0, 0], ["Np", "3b", 0, 0, 0.5], ["Ta", "9d", 0.5, 0, 0.5], ["N", "6c", 0, 0, 0.2311], ["N", "18h", 0.1611, 0.8389, 0.1029]], "relaxed_in": "r²SCAN", "before_relaxation": {"source": "a calculated one from the Alexandria database", "space_group": "R-3m", "cell": {"a": 6.429, "c": 17.105}, "sites": [["Na", "3a", 0, 0, 0], ["Na", "9e", 0.5, 0, 0], ["Np", "3b", 0, 0, 0.5], ["Ta", "9d", 0.5, 0, 0.5], ["N", "6c", 0, 0, 0.2306], ["N", "18h", 0.1622, 0.8378, 0.1032]]}}, "values": {"formation_energy_eV_per_atom": -1.099, "energy_above_hull_meV_per_atom": 27, "cohesive_energy_eV_per_atom": 5.53, "band_gap_eV": 0.0, "states_at_fermi_level_per_eV_per_atom": 0.17, "unenhanced_sommerfeld_coefficient_mJ_per_K2_per_mol_of_atoms": 0.41, "density_g_per_cm3": 8.16, "volume_Å3_per_atom": 12.51, "magnetic_order": "ferromagnetic", "kind_of_order_is_decided_in_this_method": false, "net_moment_μB_per_formula_unit": 2.0, "formation_energy_with_spin_orbit_eV_per_atom": -1.108, "band_gap_with_spin_orbit_eV": 0.0, "states_at_fermi_level_with_spin_orbit_per_eV_per_atom": 0.19, "dimensions_of_bonding": 3, "is_polar": false, "nearest_neighbours_Å": {"Ta–N": 2.11, "Np–N": 2.19, "Na–N": 2.49}, "neighbours": {"Na1": "6 N at 2.49 Å [NaN₆ octahedron, angles 77 to 103°]", "Na2": "6 N (2 at 2.53 and 4 at 2.56 Å) [NaN₆ octahedron, angles 78 to 102°]", "Np": "6 N at 2.19 Å and 6 Ta at 3.20 Å [NpN₆ octahedron, angles 82 to 98°]", "Ta": "6 N (4 at 2.11 and 2 at 2.15 Å), 2 Np at 3.20 Å and 4 Ta at 3.20 Å [TaN₆ octahedron, angles 83 to 97°]", "N1": "3 Ta at 2.15 Å and 3 Na at 2.53 Å", "N2": "2 Ta at 2.11 Å, 1 Np at 2.19 Å and 3 Na (1 at 2.49 and 2 at 2.56 Å)"}, "shortest_distances_of_other_pairs_Å": {"Na–Na": 3.2, "Na–Np": 3.37, "Na–Ta": 3.37}, "lowest_mixture_of_other_formulas": [{"formula": "NaTaN2", "space_group": "R-3m", "share_of_atoms": 0.75, "formation_energy_eV_per_atom": -1.116, "structure_is_from": "the Materials Project"}, {"formula": "NaNpN2", "space_group": "C2/m", "share_of_atoms": 0.25, "formation_energy_eV_per_atom": -1.157, "structure_is_from": "OQMD"}], "energy_above_that_mixture_meV_per_atom": 27}, "notes_on_the_results": {"notes": ["The values with spin–orbit coupling rest on a further run, with no atom moved and the spins started along c. All the others leave it out. With Pa to Cm we haven't tested the coupling's effect on the formation energy against measurement, and it can differ much between functionals and between programs. The coupling's change in the states at the Fermi level is only rough, above all near a band's edge, since its tetrahedra aren't corrected for the bands' curvature.", "The hull is built from a list of measured and predicted phases of these elements, in the same method. Most of those were relaxed by a learned potential and then loosely by DFT, which in a few left the potential's cell as it was. Where a further search of such a phase's structure and magnetic order ended lower and lowers the hull, that result counts.", "Through its 6 N, Na1 shares edges with 6 Na and 6 Ta, and corners with 6 Np. Through its 6 N, Na2 shares edges with 6 Na, 2 Np and 4 Ta, and corners with 6 Ta. Through its 6 N, Np shares edges with 6 Na and 6 Ta, and corners with 6 Na. Through its 6 N, Ta shares edges with 6 Na, 2 Np and 4 Ta, and corners with 6 Na.", "The magnetic order is undecided, since the lowest states are too close to rank with confidence.", "Its Fermi level lies about 0.4 eV above a gap of about 0.8 eV, with 1 electron between them for every 16 atoms. DFT can miss strong correlation in the 5f bands of neptunium, so the real states at the Fermi level may be quite different."]}, "run_times": {"relaxation_and_ground_state": ["The learned potential PET-OMat, first guess at the structure, which DFT may not use (16 atoms): 9 s on 4 vCPUs (Intel Xeon).", "r²SCAN single point, 6 runs (16 atoms): from 12 s (196 k-points, light settings) to 33 s (196 k-points, spin-polarised, light settings) on 4 vCPUs, summing to 2.2 min.", "r²SCAN single point, 12 runs (spin-polarised): from 12 s (16 atoms, 256 k-points, light settings) to 7.5 min (32 atoms, 576 k-points) on 16 vCPUs, summing to 29 min.", "r²SCAN single point (64 atoms, 64 k-points, spin-polarised, light settings): 9.2 min on 32 vCPUs (Intel Xeon).", "r²SCAN relaxation, 5 runs (spin-polarised): from 67 s (16 atoms, 6×6×6 k-mesh, 6 steps) to 33 min (32 atoms, 576 k-points, 8 steps) on 16 vCPUs (Intel Xeon), summing to 59 min.", "r²SCAN single point with band energies, 3 runs (16 atoms, 1,188 k-points, spin-polarised): from 2.1 min (bands at 43 k-points) to 3.7 min (bands at 282 k-points) on 16 vCPUs (Intel Xeon), summing to 8.2 min.", "r²SCAN single point with density of states (16 atoms, 105 k-points, 840-point k-mesh for the density of states, spin-polarised): 25 s on 16 vCPUs (AMD EPYC).", "r²SCAN+SOC single point with density of states (16 atoms, 105 k-points, 840-point k-mesh for the density of states): 5.0 min on 16 vCPUs (Intel Xeon).", "Together these used 32 vCPU-hours."]}}